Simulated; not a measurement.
{"formula": "PdAuGa3", "space_group": "Immm", "property": "relaxed structure and formation energy", "method": {"name": "r²SCAN", "program": "dft", "known_error": "On alloys and other crystals with few anions or none in our tests, it missed measured formation enthalpies by 0.05 eV per atom and volumes by 1.5% on average. Its competing phases and elements may have used any of our builds. Put on one zero, their energies agreed within 0.13 meV per atom in nine of ten, but about one magnetic run in fifty ended in another state."}, "notes": ["A learned potential took the relaxation's first steps, and DFT finished it. No distortion of lower symmetry was looked for, except any that an order of spins or orbitals brings, so the crystal may be unstable against one.", "The values with spin–orbit coupling rest on a further run, with no atom moved. All the others leave it out.", "The hull is built from a list of measured and predicted phases of these elements, in the same method. Most of those were relaxed by a learned potential and then loosely by DFT, which in a few left the potential's cell as it was.", "In our tests the cohesive energies of 22 transition metals missed by 0.4 eV per atom on average, and a compound carries its elements' errors in proportion.", "The states at the Fermi level are averaged over about 0.1 eV.", "A label such as Ga1 counts that element's sites, in the structure's order.", "The formation energy is relative to fcc Pd (ferromagnetic in r²SCAN, unlike the real metal; the moments lower that metal by about 10 meV per Pd atom), fcc Au and α-Ga.", "Our list of phases has no other structure of this formula, so none was compared."], "values": {"formation_energy_eV_per_atom": -0.331, "energy_above_hull_meV_per_atom": 67, "cohesive_energy_eV_per_atom": 3.54, "band_gap_eV": 0.0, "states_at_fermi_level_per_eV_per_atom": 0.31, "unenhanced_sommerfeld_coefficient_mJ_per_K2_per_mol_of_atoms": 0.73, "density_g_per_cm3": 10.01, "volume_Å3_per_atom": 17.0, "magnetic_order": "none", "formation_energy_with_spin_orbit_eV_per_atom": -0.339, "band_gap_with_spin_orbit_eV": 0.0, "states_at_fermi_level_with_spin_orbit_per_eV_per_atom": 0.29, "dimensions_of_bonding": 3, "is_polar": false, "nearest_neighbours_Å": {"Pd–Ga": 2.59, "Au–Ga": 2.62}, "neighbours": {"Pd": "8 Ga (2 at 2.59, 2 at 2.61 and 4 at 2.68 Å) and 2 Au at 2.94 Å", "Au": "6 Ga (4 at 2.62 and 2 at 2.74 Å), 2 Pd at 2.94 Å and 1 Au at 2.98 Å", "Ga1": "2 Pd at 2.59 Å, 7 Ga (1 at 2.69, 2 at 2.98 and 4 at 3.02 Å) and 2 Au at 2.74 Å", "Ga2": "3 Pd (1 at 2.61 and 2 at 2.68 Å), 2 Au at 2.62 Å and 6 Ga at 2.96 to 3.24 Å"}, "shortest_distances_of_other_pairs_Å": {"Pd–Pd": 3.94}, "lowest_mixture_of_other_formulas": [{"formula": "AuGa2", "space_group": "Fm-3m", "share_of_atoms": 0.6, "formation_energy_eV_per_atom": -0.225, "structure_is_from": "the Materials Project"}, {"formula": "PdGa", "space_group": "P2_13", "share_of_atoms": 0.4, "formation_energy_eV_per_atom": -0.656, "structure_is_from": "the Materials Project"}], "energy_above_that_mixture_meV_per_atom": 67}, "structure": {"cell": {"a": 3.938, "b": 7.76, "c": 11.123}, "sites": [["Pd", "4i", 0, 0, 0.2276], ["Au", "4g", 0, 0.192, 0], ["Ga", "4j", 0.5, 0, 0.3791], ["Ga", "8l", 0, 0.2912, 0.3454]], "relaxed_in": "r²SCAN", "before_relaxation": {"source": "a calculated one from the Alexandria database", "space_group": "Immm", "cell": {"a": 4.02, "b": 7.757, "c": 11.355}, "sites": [["Pd", "4i", 0, 0, 0.2259], ["Au", "4g", 0, 0.193, 0], ["Ga", "4j", 0.5, 0, 0.3761], ["Ga", "8l", 0, 0.2913, 0.3476]]}}, "notes_on_the_results": {"notes": ["No lower state came from starting with parallel spins."]}, "run_times": {"relaxation_and_ground_state": ["The learned potential PET-MAD, first guess at the structure, which DFT may not use (10 atoms): 16 s on 4 vCPUs (AMD EPYC).", "r²SCAN single point, 5 runs (10 atoms): from 12 s (48 k-points, spin-polarised) to 28 s (540 k-points) on 4 vCPUs (AMD EPYC), summing to 1.7 min.", "r²SCAN relaxation, 2 runs (10 atoms): 14 s (540 k-points, 5 steps) and 16 s (288 k-points, 7 steps) on 16 vCPUs (AMD EPYC).", "r²SCAN single point with band energies (10 atoms, 288 k-points, bands at 192 k-points): 11 s on 16 vCPUs (AMD EPYC).", "r²SCAN single point with density of states (10 atoms, 135 k-points, 1,080-point k-mesh for the density of states): 10 s on 16 vCPUs (AMD EPYC).", "r²SCAN+SOC single point with density of states (10 atoms, 135 k-points, 1,080-point k-mesh for the density of states): 32 s on 16 vCPUs (AMD EPYC).", "Together these used 30 vCPU-minutes."]}}